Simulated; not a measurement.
{"formula": "MgPd3Au", "space_group": "C2/c", "property": "plasma frequency and Fermi velocity", "method": {"name": "r²SCAN", "program": "The DFT code and BoltzTraP2 26.3.1", "known_error": "In our tests on 28 metals, its plasma frequencies missed the measured ones by 13% in the median and were mostly too high, most of all in the magnets Fe and FeSn, at 1.7 and 2.6 times the measured."}, "notes": ["BoltzTraP2 interpolated the bands from 3064 irreducible k-points. The sums over the Fermi surface are at 300 K, without spin–orbit coupling. The plasma frequency is Drude's, unscreened. All electrons are taken to have one mean free path λ, which isn't calculated. Correlations that make electrons heavier are left out."], "structure": {"cell": {"a": 4.806, "b": 14.185, "c": 4.815, "beta": 107.31}, "sites": [["Mg", "4e", 0, 0.1481, 0.25], ["Pd", "4e", 0, 0.5495, 0.25], ["Pd", "4e", 0, 0.7482, 0.25], ["Pd", "4e", 0, 0.9479, 0.25], ["Au", "4e", 0, 0.3507, 0.25]], "relaxed_in": "r²SCAN", "starting_structure": "a calculated one from the Alexandria database"}, "values": {"plasma_frequency_eV": 4.59, "rms_fermi_velocity_1e5_m_per_s": 5.94, "resistivity_times_mean_free_path_1e-16_ohm_m2": 15.2, "lowest_plasma_frequency_eV": 3.69, "highest_plasma_frequency_eV": 5.44, "resistivity_times_mean_free_path_along_best_axis_1e-16_ohm_m2": 11.5, "resistivity_times_mean_free_path_along_worst_axis_1e-16_ohm_m2": 22.9}, "ground_state": {"method": "r²SCAN", "program": "dft", "energy_above_hull_meV_per_atom": 10, "magnetic_order": "none"}, "notes_on_the_results": {"notes": ["The plasma frequency is 5.44 eV at 12° from [10−1], 4.47 at 12° from [101] and 3.69 along b, with a root mean square of 4.59. On their own k-mesh, these sums have 0.36 states per eV and atom at the Fermi level.", "The resistivity times λ is 11.5 × 10⁻¹⁶ Ω m² at 5° from [10−1], 14.9 at 5° from [101] and 22.9 along b, with a harmonic mean of 15.2."]}, "run_times": {"this_property": ["r²SCAN single point with band energies, 10 runs (10 atoms, 320 k-points): from 15 s (bands at 153 k-points) to 35 s (bands at 1,021 k-points) on 16 vCPUs (AMD EPYC), summing to 3.9 min.", "BoltzTraP2, band interpolation and Boltzmann transport, 4 runs (10 atoms, 7 bands): from 8 s (445 irreducible k-points) to 56 s (3,064 irreducible k-points) on 4 vCPUs, summing to 84 s.", "Together these used 67 vCPU-minutes."]}}